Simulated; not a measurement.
{"material": "SrSn₀.₇₅Ge₀.₂₅O₃/CaZrO₃ on SrTiO₃(001)", "family": "junctions of perovskite oxides", "design": {"substrate": "SrTiO3", "face": "001", "first": "SrSn0.75Ge0.25O3", "second": "CaZrO3"}, "junction": "SrSn₀.₇₅Ge₀.₂₅O₃/CaZrO₃ on SrTiO₃(001)", "structure": "perovskite", "substrate": "SrTiO₃", "face": "(001)", "method": {"program": "dft", "version": "0.2.0 for most permittivities and relaxations of superlattices", "settings": "PAW at 520 eV. Each layer is relaxed in r²SCAN as a strained bulk crystal. Its band edges are those of a dielectric-dependent hybrid, which is PBE0 with its share of exact exchange set once to the inverse of the layer's electronic permittivity in r²SCAN. r²SCAN adds the shifts from a finer k-mesh and from spin–orbit coupling. The potentials at the atoms of an r²SCAN superlattice line up the two layers, whose middles are held while the interfaces relax, and the barriers are the mean of its two interfaces'."}, "check_against_measurements": {"summary": "The barrier for holes was compared with five measured junctions (Schafranek et al., 2011; Treske et al., 2015; Baniecki et al., 2017; Kim et al., 2019; Hoffmann et al., 2026), which are too few for a verdict. Two of the five are photoemission values that their authors think 0.3 and 0.4 eV too small, and two more junctions were left out since laboratories disagree. Its mean error was 0.58 eV in a value, more than the measured values' mean size of 0.34 eV, and 0.43 eV in a change between two junctions, which beats predicting no change (0.73 eV) only through one of the five. Two barriers calculated as 1.1 eV were measured as 0.16 and 0.30 eV, and one calculated as −0.54 eV as 0.15 eV. HSE06, which hadn't been chosen beforehand, did better on the same five, with 0.37 eV in a value and 0.16 eV in a change. The barrier for electrons did worse than predicting no change, with a mean error of 1.2 eV on six junctions, whose values were derived from valence offsets and gaps, or from tunnelling fits that their authors call underestimates (Kim et al., 2017 and 2019; Cho et al., 2021). Alloys and the gaps are unchecked.", "properties": {"barrier for holes": {"bar": "missed, with too few cases, an error in a change of 0.43 eV, against a bar of 0.35 and 0.73 for predicting no change, and an error in a value of 0.58 eV, against a bar of 0.17", "least_change_taken_as_resolved": "0.75 eV"}}, "failed": {"barrier for electrons": "an error in a change of 0.83 eV, against a bar of 0.13 and 0.27 for predicting no change"}}, "warnings": "An alloy is one small ordered cell, the interfaces are undoped, and the atoms don't vibrate. Whether a layer could be grown, or would relax its strain, separate or take another structure, is untested. Each bulk layer keeps a centre of inversion, so a ferroelectric is calculated unpolarised. The superlattice's free planes can polarise. In five junctions with a titanate, barring their moves in the plane changed the r²SCAN line-up by up to 0.05 eV. Relaxed in the DFT code's r²SCAN, eleven alloys' lattice constants lay from 0.1% below to 0.8% above the interpolated ones, so an alloy's strains can be out by that much. Two B cations in equal amounts are in rock-salt order, whose gap may be far from a random alloy's. The layers share an AO plane at one interface and a BO₂ plane at the other, and the barriers are the mean of the two. Those planes leave no charge even where the cations' valences differ, so any electron gas is left out.", "definitions": "The barrier for electrons is the second layer's conduction edge less the first's, and that for holes is the first's valence edge less the second's. Of the four methods, the last is the result, and the only one that the check against measurements speaks of. The substrate only sets the lattice in the plane. Strain is positive under tension, against a lattice that in an alloy is interpolated linearly between calculated ones.", "barriers_from_the_first_layer_into_the_second_eV": {"r²SCAN": {"electrons": 2.095, "holes": -0.028}, "HSE06": {"electrons": 2.294, "holes": -0.092}, "dielectric-dependent hybrid": {"electrons": 2.275, "holes": -0.203}, "that hybrid with spin–orbit coupling": {"electrons": 2.27, "holes": -0.209}}, "calculated_alignment": "staggered (type II)", "layers": [{"material": "SrSn₀.₇₅Ge₀.₂₅O₃", "is_an_ordered_model_of_an_alloy": true, "strains_along_the_cell_vectors_in_the_plane_percent": [-2.0, -2.0], "principal_strains_in_the_plane_percent": [-2.0, -2.0], "strain_along_the_growth_percent": 2.49, "mean_bonds_A": {"Sn–O": 2.04, "Ge–O": 1.911}, "mean_B_O_B_angles_degrees": {"in the plane": 158.8, "across the plane": 179.9}, "electronic_permittivity_r2scan": 3.99, "share_of_exact_exchange": 0.25, "orbitals_of_the_edges_r2scan": {"valence": {"O 2p": 0.99, "Sr 4p": 0.005}, "conduction": {"O 2s": 0.243, "O 2p": 0.155, "Sn 5s": 0.422, "Ge 4s": 0.125, "Sr 4s": 0.005, "Sr 5s": 0.049}}, "gap_eV": {"r²SCAN": 2.48, "HSE06": 3.44, "dielectric-dependent hybrid": 4.166, "that hybrid with spin–orbit coupling": 4.168}, "structure_before_relaxing_A": {"symbols": ["O", "O", "O", "O", "O", "O", "O", "O", "O", "O", "O", "O", "Sn", "Sn", "Sn", "Ge", "Sr", "Sr", "Sr", "Sr"], "cell": [[5.524, 0.0, 0.0], [0.0, 5.524, 0.0], [0.0, 0.0, 8.06945]], "positions": [[1.2429, 1.5191, -0.201734], [4.0049, 1.2429, 0.201734], [1.5191, 4.2811, -0.201734], [4.2811, 4.0049, 0.201734], [0.276203, 0.0, 2.017362], [2.485797, 2.762, 2.017362], [1.2429, 1.5191, 4.236459], [4.0049, 1.2429, 3.83299], [1.5191, 4.2811, 4.236459], [4.2811, 4.0049, 3.83299], [-0.276203, 0.0, 6.052087], [3.038203, 2.762, 6.052087], [0.0, 0.0, 0.0], [2.762, 2.762, 0.0], [0.0, 0.0, 4.034725], [2.762, 2.762, 4.034725], [2.762, 0.0, 2.017362], [0.0, 2.762, 2.017362], [2.762, 0.0, 6.052087], [0.0, 2.762, 6.052087]]}, "structure_after_relaxing_A": {"symbols": ["O", "O", "O", "O", "O", "O", "O", "O", "O", "O", "O", "O", "Sn", "Sn", "Sn", "Ge", "Sr", "Sr", "Sr", "Sr"], "cell": [[5.524, 0.0, 0.0], [0.0, 5.524, 0.0], [0.000354, -0.000328, 8.170613]], "positions": [[1.044871, 1.721215, 8.168487], [3.802458, 1.044538, 0.000369], [1.721896, 4.479135, 8.170245], [4.479483, 3.802457, 0.002126], [0.001951, 0.001594, 2.061205], [2.760106, 2.760518, 2.136063], [1.616067, 1.256235, 4.087589], [4.267794, 1.615709, 4.084784], [1.256561, 3.907964, 4.085829], [3.908287, 4.267437, 4.083024], [5.522403, -0.001921, 6.109409], [2.764248, 2.763155, 6.03455], [0.0, 0.0, 0.0], [2.762, 2.762, 0.0], [0.000177, -0.000164, 4.085307], [2.762177, 2.761836, 4.085307], [2.761694, 0.000344, 2.118862], [0.000693, 2.761536, 2.118727], [2.762661, -0.000672, 6.051751], [-0.000338, 2.762137, 6.051887]]}}, {"material": "CaZrO₃", "is_an_ordered_model_of_an_alloy": false, "strains_along_the_cell_vectors_in_the_plane_percent": [-2.59, -2.59], "principal_strains_in_the_plane_percent": [-2.59, -2.59], "strain_along_the_growth_percent": 1.8, "mean_bonds_A": {"Zr–O": 2.082}, "mean_B_O_B_angles_degrees": {"in the plane": 143.2, "across the plane": 146.9}, "electronic_permittivity_r2scan": 4.27, "share_of_exact_exchange": 0.234, "orbitals_of_the_edges_r2scan": {"valence": {"O 2p": 0.987, "Zr 4p": 0.01}, "conduction": {"O 2p": 0.037, "Zr 4d": 0.962}}, "gap_eV": {"r²SCAN": 4.546, "HSE06": 5.642, "dielectric-dependent hybrid": 6.239, "that hybrid with spin–orbit coupling": 6.229}, "structure_before_relaxing_A": {"symbols": ["O", "O", "O", "O", "O", "O", "O", "O", "O", "O", "O", "O", "Zr", "Zr", "Zr", "Zr", "Ca", "Ca", "Ca", "Ca"], "cell": [[5.524, 0.0, 0.0], [0.0, 5.524, 0.0], [0.0, 0.0, 8.14738]], "positions": [[1.2429, 1.5191, -0.203685], [4.0049, 1.2429, 0.203685], [1.5191, 4.2811, -0.203685], [4.2811, 4.0049, 0.203685], [0.2762, 0.0, 2.036845], [2.4858, 2.762, 2.036845], [1.2429, 1.5191, 4.277374], [4.0049, 1.2429, 3.870005], [1.5191, 4.2811, 4.277374], [4.2811, 4.0049, 3.870005], [-0.2762, 0.0, 6.110535], [3.0382, 2.762, 6.110535], [0.0, 0.0, 0.0], [2.762, 2.762, 0.0], [0.0, 0.0, 4.07369], [2.762, 2.762, 4.07369], [2.762, 0.0, 2.036845], [0.0, 2.762, 2.036845], [2.762, 0.0, 6.110535], [0.0, 2.762, 6.110535]]}, "structure_after_relaxing_A": {"symbols": ["O", "O", "O", "O", "O", "O", "O", "O", "O", "O", "O", "O", "Zr", "Zr", "Zr", "Zr", "Ca", "Ca", "Ca", "Ca"], "cell": [[5.524, 0.0, 0.0], [0.0, 5.524, 0.0], [0.0, 0.0, 8.164009]], "positions": [[1.05822, 1.699991, 7.699734], [3.82022, 1.062009, 0.464274], [1.70378, 4.461991, 7.699734], [4.46578, 3.824009, 0.464274], [0.56813, 0.210484, 2.041002], [2.19387, 2.972484, 2.041002], [1.05822, 1.699991, 4.546279], [3.82022, 1.062009, 3.61773], [1.70378, 4.461991, 4.546279], [4.46578, 3.824009, 3.61773], [4.95587, -0.210484, 6.123006], [3.33013, 2.551516, 6.123006], [0.0, 0.0, -0.0], [2.762, 2.762, -0.0], [0.0, 0.0, 4.082004], [2.762, 2.762, 4.082004], [2.823277, -0.2643, 2.041002], [-0.061277, 2.4977, 2.041002], [2.700723, 0.2643, 6.123006], [0.061277, 3.0263, 6.123006]]}}], "superlattice": {"thicknesses_A": {"CaZrO₃": 22.5, "SrSn₀.₇₅Ge₀.₂₅O₃": 26.6}, "atoms_held": [1, 3, 6, 8, 11, 14, 17, 20, 23, 26, 29, 31, 34, 36, 39, 42, 45, 48, 51, 53, 56, 59, 63, 66, 70, 73, 76, 79, 82, 85, 89, 92, 95, 98, 102, 105, 108, 111, 115, 118], "structure_before_relaxing_A": {"symbols": ["O", "O", "O", "O", "O", "O", "O", "O", "O", "O", "O", "O", "O", "O", "O", "O", "O", "O", "O", "O", "O", "O", "O", "O", "O", "O", "O", "O", "O", "O", "O", "O", "O", "Zr", "Zr", "Zr", "Zr", "Zr", "Zr", "Zr", "Zr", "Zr", "Zr", "Zr", "Ca", "Ca", "Ca", "Ca", "Ca", "Ca", "Ca", "Ca", "Ca", "Ca", "Ca", "O", "O", "O", "O", "O", "O", "O", "O", "O", "O", "O", "O", "O", "O", "O", "O", "O", "O", "O", "O", "O", "O", "O", "O", "O", "O", "O", "O", "O", "O", "O", "O", "O", "O", "O", "O", "O", "O", "O", "Sn", "Sn", "Sn", "Sn", "Sn", "Sn", "Sn", "Sn", "Sn", "Sn", "Ge", "Ge", "Ge", "Sr", "Sr", "Sr", "Sr", "Sr", "Sr", "Sr", "Sr", "Sr", "Sr", "Sr", "Sr", "Sr"], "cell": [[5.524, 0.0, 0.0], [0.0, 5.524, 0.0], [0.00115, -0.001066, 49.005517]], "positions": [[1.05937, 1.698925, 48.541242], [1.05822, 1.699991, 7.699734], [1.05822, 1.699991, 15.863743], [3.82022, 1.062009, 8.628283], [3.82022, 1.062009, 16.792292], [1.704931, 4.460925, 48.541242], [1.70378, 4.461991, 7.699734], [1.70378, 4.461991, 15.863743], [4.46578, 3.824009, 8.628283], [4.46578, 3.824009, 16.792292], [0.56813, 0.210484, 2.041002], [0.56813, 0.210484, 10.205011], [0.56813, 0.210484, 18.36902], [2.19387, 2.972484, 2.041002], [2.19387, 2.972484, 10.205011], [2.19387, 2.972484, 18.36902], [1.05822, 1.699991, 4.546279], [1.05822, 1.699991, 12.710288], [1.05822, 1.699991, 20.874297], [3.82022, 1.062009, 3.61773], [3.82022, 1.062009, 11.781739], [3.82022, 1.062009, 19.945748], [1.70378, 4.461991, 4.546279], [1.70378, 4.461991, 12.710288], [1.70378, 4.461991, 20.874297], [4.46578, 3.824009, 3.61773], [4.46578, 3.824009, 11.781739], [4.46578, 3.824009, 19.945748], [4.95587, 5.313516, 6.123006], [4.95587, 5.313516, 14.287015], [3.33013, 2.551516, 6.123006], [3.33013, 2.551516, 14.287015], [3.33013, 2.551516, 22.451024], [0.0, 0.0, 0.0], [5.524, 0.0, 8.164009], [5.524, 0.0, 16.328018], [2.762, 2.762, 8.164009], [2.762, 2.762, 16.328018], [5.524, 0.0, 4.082004], [5.524, 0.0, 12.246013], [5.524, 0.0, 20.410022], [2.762, 2.762, 4.082004], [2.762, 2.762, 12.246013], [2.762, 2.762, 20.410022], [2.823277, 5.2597, 2.041002], [2.823277, 5.2597, 10.205011], [2.823277, 5.2597, 18.36902], [5.462723, 2.4977, 2.041002], [5.462723, 2.4977, 10.205011], [5.462723, 2.4977, 18.36902], [2.700723, 0.2643, 6.123006], [2.700723, 0.2643, 14.287015], [0.061277, 3.0263, 6.123006], [0.061277, 3.0263, 14.287015], [0.061277, 3.0263, 22.451024], [1.044605, 1.721461, 24.491552], [1.044959, 1.721133, 32.662165], [1.045313, 1.720805, 40.832778], [3.802546, 1.044456, 24.494047], [3.8029, 1.044128, 32.66466], [3.803254, 1.0438, 40.835273], [3.802458, 1.044538, 0.000369], [1.72163, 4.479381, 24.49331], [1.721984, 4.479053, 32.663923], [1.722338, 4.478725, 40.834536], [4.479571, 3.802375, 24.495804], [4.479925, 3.802047, 32.666417], [4.480279, 3.801719, 40.83703], [4.479483, 3.802457, 0.002126], [0.002039, 0.001512, 26.554883], [0.002393, 0.001184, 34.725496], [0.002747, 0.000856, 42.896109], [2.760194, 2.760436, 26.629741], [2.760548, 2.760108, 34.800354], [2.760902, 2.75978, 42.970967], [1.616155, 1.256153, 28.581267], [1.616509, 1.255825, 36.75188], [1.616863, 1.255497, 44.922493], [4.267882, 1.615627, 28.578462], [4.268236, 1.615299, 36.749075], [4.26859, 1.614971, 44.919688], [1.256649, 3.907882, 28.579507], [1.257003, 3.907554, 36.75012], [1.257357, 3.907226, 44.920733], [3.908375, 4.267355, 28.576702], [3.908729, 4.267027, 36.747315], [3.909083, 4.266699, 44.917928], [5.522137, 5.522325, 22.432474], [5.522491, 5.521997, 30.603087], [5.522845, 5.521669, 38.7737], [5.523199, 5.521341, 46.944313], [2.764336, 2.763073, 30.528228], [2.76469, 2.762745, 38.698841], [2.765044, 2.762417, 46.869454], [5.524088, -8.2e-05, 24.493678], [5.524442, -0.00041, 32.664291], [5.524796, -0.000738, 40.834904], [2.762088, 2.761918, 24.493678], [2.762442, 2.76159, 32.664291], [2.762796, 2.761262, 40.834904], [2.762, 2.762, -0.0], [5.524265, -0.000246, 28.578985], [5.524619, -0.000574, 36.749598], [5.524973, -0.000902, 44.920211], [2.762265, 2.761754, 28.578985], [2.762619, 2.761426, 36.749598], [2.762973, 2.761098, 44.920211], [2.761782, 0.000262, 26.61254], [2.762136, -6.6e-05, 34.783153], [2.76249, -0.000394, 42.953766], [0.000781, 2.761454, 26.612405], [0.001135, 2.761126, 34.783018], [0.001489, 2.760798, 42.953631], [2.762395, -0.000426, 22.374816], [2.762749, 5.523246, 30.545429], [2.763103, 5.522918, 38.716042], [2.763457, 5.52259, 46.886655], [5.52375, 2.762055, 30.545565], [5.524104, 2.761727, 38.716178], [5.524458, 2.761399, 46.886791]]}, "structure_after_relaxing_A": {"symbols": ["O", "O", "O", "O", "O", "O", "O", "O", "O", "O", "O", "O", "O", "O", "O", "O", "O", "O", "O", "O", "O", "O", "O", "O", "O", "O", "O", "O", "O", "O", "O", "O", "O", "Zr", "Zr", "Zr", "Zr", "Zr", "Zr", "Zr", "Zr", "Zr", "Zr", "Zr", "Ca", "Ca", "Ca", "Ca", "Ca", "Ca", "Ca", "Ca", "Ca", "Ca", "Ca", "O", "O", "O", "O", "O", "O", "O", "O", "O", "O", "O", "O", "O", "O", "O", "O", "O", "O", "O", "O", "O", "O", "O", "O", "O", "O", "O", "O", "O", "O", "O", "O", "O", "O", "O", "O", "O", "O", "O", "Sn", "Sn", "Sn", "Sn", "Sn", "Sn", "Sn", "Sn", "Sn", "Sn", "Ge", "Ge", "Ge", "Sr", "Sr", "Sr", "Sr", "Sr", "Sr", "Sr", "Sr", "Sr", "Sr", "Sr", "Sr", "Sr"], "cell": [[5.524, 0.0, 0.0], [0.0, 5.524, 0.0], [0.00115, -0.001066, 49.005517]], "positions": [[1.023142, 1.744904, 48.757677], [1.05822, 1.699991, 7.699734], [1.063717, 1.698079, 15.841689], [3.82022, 1.062009, 8.628283], [3.811756, 1.065384, 16.789133], [1.757487, 4.481814, 48.766495], [1.70378, 4.461991, 7.699734], [1.691825, 4.460613, 15.860169], [4.46578, 3.824009, 8.628283], [4.461169, 3.834959, 16.801454], [0.503867, 0.181841, 2.055873], [0.56813, 0.210484, 10.205011], [0.556336, 0.253679, 18.350116], [2.258445, 2.937769, 2.042953], [2.19387, 2.972484, 10.205011], [2.196278, 2.953026, 18.353442], [1.075229, 1.664675, 4.547994], [1.05822, 1.699991, 12.710288], [0.988306, 1.804078, 20.860511], [3.780912, 1.003298, 3.623286], [3.82022, 1.062009, 11.781739], [3.838178, 1.109869, 19.98437], [1.688514, 4.427374, 4.539661], [1.70378, 4.461991, 12.710288], [1.801829, 4.582969, 20.610135], [4.511171, 3.766355, 3.634006], [4.46578, 3.824009, 11.781739], [4.462092, 3.864525, 19.995597], [4.943361, 5.304222, 6.12806], [4.95587, 5.313516, 14.287015], [3.339056, 2.541145, 6.122071], [3.33013, 2.551516, 14.287015], [3.16664, 2.760358, 22.483594], [0.040362, -0.021702, 0.043105], [5.524, -0.0, 8.164009], [5.515962, 0.01458, 16.316149], [2.762, 2.762, 8.164009], [2.761012, 2.767939, 16.319717], [5.499175, -0.009405, 4.106374], [5.524, 0.0, 12.246013], [5.561201, 0.018983, 20.365346], [2.783473, 2.749925, 4.084541], [2.762, 2.762, 12.246013], [2.71857, 2.778341, 20.383785], [2.786352, 5.266605, 1.973971], [2.823277, 5.2597, 10.205011], [2.815621, 5.272422, 18.396769], [5.49626, 2.515703, 1.982681], [5.462723, 2.4977, 10.205011], [5.444923, 2.530056, 18.391568], [2.684493, 0.258849, 6.107607], [2.700723, 0.2643, 14.287015], [0.073072, 3.017953, 6.108484], [0.061277, 3.0263, 14.287015], [-0.037629, 2.962163, 22.567731], [1.081174, 1.712269, 24.23705], [1.044959, 1.721133, 32.662165], [1.041109, 1.731134, 40.801561], [3.824652, 1.073708, 24.721602], [3.8029, 1.044128, 32.66466], [3.812753, 1.057016, 40.866157], [3.810708, 1.07517, 0.302625], [1.696153, 4.461351, 24.413499], [1.721984, 4.479053, 32.663923], [1.729504, 4.489878, 40.803019], [4.48508, 3.831713, 24.75864], [4.479925, 3.802047, 32.666417], [4.474417, 3.814837, 40.866913], [4.428776, 3.813374, 0.319128], [0.197417, 0.077976, 26.573332], [0.002393, 0.001184, 34.725496], [0.107302, -0.000116, 42.895936], [2.595793, 2.736897, 26.660929], [2.760548, 2.760108, 34.800354], [2.650549, 2.762015, 42.965981], [1.598065, 1.273063, 28.704474], [1.616509, 1.255825, 36.75188], [1.558612, 1.325734, 45.012269], [4.233328, 1.570221, 28.537074], [4.268236, 1.615299, 36.749075], [4.226575, 1.575279, 44.793115], [1.286359, 3.928302, 28.664791], [1.257003, 3.907554, 36.75012], [1.327236, 3.977467, 45.018299], [3.95799, 4.216809, 28.502907], [3.908729, 4.267027, 36.747315], [3.957295, 4.226966, 44.800244], [5.240456, 5.335124, 22.471399], [5.463779, 5.510537, 30.608856], [5.522845, 5.521669, 38.7737], [5.318748, 5.491116, 46.933309], [2.839413, 2.78392, 30.537417], [2.76469, 2.762745, 38.698841], [2.974225, 2.736669, 46.862869], [5.512775, 0.021572, 24.507492], [5.524442, -0.00041, 32.664291], [5.532495, 0.006027, 40.835679], [2.789511, 2.7844, 24.547657], [2.762442, 2.76159, 32.664291], [2.757236, 2.768525, 40.834953], [2.72842, 2.743667, 0.00792], [5.53893, -0.00577, 28.588643], [5.524619, -0.000574, 36.749598], [5.519386, 0.007144, 44.917649], [2.753213, 2.747763, 28.601411], [2.762619, 2.761426, 36.749598], [2.781186, 2.770904, 44.911636], [2.763553, -0.027765, 26.66252], [2.762136, -6.6e-05, 34.783153], [2.755566, 0.017413, 42.951217], [0.019962, 2.734143, 26.666274], [0.001135, 2.761126, 34.783018], [0.017119, 2.777794, 42.949317], [2.727843, 0.182245, 22.520528], [2.781527, 5.497765, 30.555253], [2.763103, 5.522918, 38.716042], [2.775311, 5.556831, 46.834363], [5.513274, 2.746473, 30.55271], [5.524104, 2.761727, 38.716178], [5.519736, 2.787531, 46.826803]]}}, "run_times": ["r²SCAN relaxation of a strained layer in the DFT code, 4 runs (20 atoms): 52 to 101 s each on 16 vCPUs (AMD EPYC).", "r²SCAN bands and permittivity of a strained layer in the DFT code, 2 runs (20 atoms): 83 to 138 s each on 16 vCPUs (Intel Xeon).", "r²SCAN, HSE06, dielectric-dependent hybrid and spin–orbit levels of a strained layer in the DFT code, 2 runs (20 atoms): 105 to 295 s each on 16 vCPUs (AMD EPYC, Intel Xeon).", "r²SCAN relaxation of the superlattice (120 atoms): 184 s on 16 vCPUs (AMD EPYC)."]}